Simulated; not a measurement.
{"formula": "CaMgGa3", "space_group": "Cmcm", "property": "optical response and colour of a metal", "method": {"name": "r²SCAN", "program": "dft", "known_error": "In our tests on 21 metals, its reflectance near 633 nm missed the measured one by 4 percentage points in the median, but by 19 to 28 in copper, TiN and AuAl₂, and in an earlier test by 38 in VN."}, "notes": ["The spectrum is that of independent particles, without local fields or spin–orbit coupling. The free electrons' damping isn't calculated, but taken as 0.1 eV. The transitions between bands are smeared by 0.1 eV, and their lifetimes, which would smooth peaks and dips, are left out.", "A reflectance is a flat surface's at normal incidence, and the colour is that of its mirror reflection in daylight. They and ε are means over polarisations. The film is free-standing and has that mean ε, and the sunlight is AM1.5G. The sphere is far smaller than the wavelength, and a value for a range is a mean over photon energy. The dip is the lowest clear local minimum from 390 to 750 nm, and its place is only rough.", "The lowest plasmon is taken as the first energy at which ε₁ rises through zero with an ε₂ under 2, or under 5 if that zero is sharp. The strongest peak of energy loss can lie far higher. Over 8 eV ε₁ often grazes zero, so the plasmon can be many eV wide, and another zero could have counted. Its energy hasn't been tested against measurement."], "structure": {"cell": {"a": 4.254, "b": 24.243, "c": 4.195}, "sites": [["Ca", "4c", 0, 0.0773, 0.25], ["Mg", "4c", 0, 0.794, 0.25], ["Ga", "4c", 0, 0.3731, 0.25], ["Ga", "4c", 0, 0.4746, 0.25], ["Ga", "4c", 0, 0.682, 0.25]], "relaxed_in": "r²SCAN", "starting_structure": "a calculated one from the Alexandria database"}, "values": {"unscreened_plasma_energy_of_free_electrons_eV": 4.73, "least_unscreened_plasma_energy_over_polarisations_eV": 3.17, "polarisation_of_plasmon_and_onset": "along a", "lowest_plasmon_eV": 13.03, "interband_onset_eV": null, "reflectance_percent": {"450 nm": 49, "550 nm": 49, "633 nm": 54, "650 nm": 53}, "permittivity_at_633_nm": {"ε1": -0.14, "ε2": 20}, "dip_in_reflectance": {"wavelength_nm": 510, "reflectance_percent": 43}, "interband_ε2": {"0.5 eV": 44, "0.75 eV": 26, "1 eV": 18, "1.25 eV": 12, "1.5 eV": 11, "2 eV": 19, "3 eV": 17, "5 eV": 5.7}, "plasmonic_quality_−ε1/ε2_at_633_nm": 0.01, "colour_CIELAB": {"L*": 75, "a*": 7, "b*": 0, "C*": 7}, "sunlight_absorbed_by_an_opaque_piece_percent": 44, "daylight_through_a_10_nm_film_percent": 28, "width_of_hyperbolic_range_eV": 0.0, "absorption_of_a_small_sphere_in_water_um2_per_um3": {"400 to 700 nm": 15, "700 to 1350 nm": 8.5}, "mean_interband_ε2_from_800_to_2500_nm": 20}, "ground_state": {"method": "r²SCAN", "program": "dft", "energy_above_hull_meV_per_atom": 28, "magnetic_order": "none"}, "notes_on_the_results": {"notes": ["The free electrons' plasma energy is 4.73 eV (5.4 along a, 3.2 along b and 5.3 along c). The plasmon is given for light polarised along a, where the crystal conducts best. That polarisation's ε₁ first rises through zero at 1.58 eV, but with an ε₂ of 8.1 that is too damped to count as a plasmon. The lowest zero that is sharp, or has little loss, is the plasmon at 13.03 eV.", "Up to 8 eV, the mean ε₂ of the transitions between bands has local peaks of 22 at 1.8 eV and 19 at 2.8 eV. For light polarised along a, the ε₂ of the transitions between bands is already over 1 at 0.3 eV, the lowest energy that is looked at, so no onset is given. A clear window, in which it stays under 1 just above the plasmon, is looked for only where the plasmon lies under 5 eV.", "At 633 nm, by axis, ε is −0.31 + 14i along a, −1.8 + 22i along b and 1.7 + 24i along c. Depending on the polarisation, it reflects 49% along a, 57% along b and 55% along c, a contrast of 8 points.", "Between 0.5 and 5 eV, a small sphere of it in water absorbs with its most prominent peak at 2.30 eV, where its cross-section for each volume is 19 μm² per μm³ and ε is −0.92 + 6.6i for the polarisation that absorbs most. By 5 eV that cross-section has risen further, to 79. The sphere's plasmon needs ε₁ near −3.5 and a small ε₂.", "From 2.71 eV to 3.90 eV, ε₁ is negative for one polarisation and positive for another, and that is the widest of several such stretches. But to count as hyperbolic it has to be larger in size than ε₂ in both, and no such range is 0.05 eV wide. Within that stretch it comes nearest at 2.97 eV, where ε is 2.5 + 10i along a, −4.4 + 20i along b and −4.7 + 20i along c.", "The remaining notes are on the crystal's structure and ground state.", "The crystal lies 28 meV per atom above another structure of this formula, one from OQMD in space group I-4m2."]}, "run_times": {"this_property": ["r²SCAN single point with independent-particle optics (10 atoms, 280 k-points, 140-point k-mesh for the optics, 134 bands, k·p interpolation between the k-points): 84 s on 4 vCPUs (AMD EPYC)."]}}